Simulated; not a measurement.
{"formula": "Cu3PS4", "space_group": "Pmn2_1", "property": "relaxed structure and ground state", "method": {"name": "PBEsol", "program": "VASP 6.6.1", "in_general": "The crystal is relaxed with density functional theory in VASP, a plane-wave PAW code, using PBEsol, a GGA functional, with spin. DFT starts from a learned potential's guess (PET-MAD or PET-OMat) where that lies near the starting structure, and from the starting structure too where the guess goes far. A few collinear magnetic orders are tried wherever a moment survives, and the relaxation keeps the starting symmetry unless such an order lowers it. All this is at 0 K, for perfectly ordered crystals, without zero-point energy, spin–orbit coupling, a Hubbard U or long-range dispersion forces. VASP gives the energies, forces and stresses, and our own optimiser moves the atoms and the cell, with the stress corrected for the finite cutoff."}, "structure": {"cell": {"a": 7.169, "b": 6.241, "c": 5.994}, "sites": [["Cu", "2a", 0, 0.1509, 0], ["Cu", "4b", 0.2467, 0.3248, 0.4914], ["P", "2a", 0, 0.8261, 0.5022], ["S", "2a", 0, 0.1391, 0.6241], ["S", "2a", 0, 0.8209, 0.1537], ["S", "4b", 0.24, 0.6667, 0.6182]], "relaxed_in": "PBEsol", "starting_structure": "a measured one from the Crystallography Open Database", "before_relaxation": {"space_group": "Pmn2_1", "cell": {"a": 7.282, "b": 6.339, "c": 6.075}, "sites": [["Cu", "2a", 0, 0.1475, 0], ["Cu", "4b", 0.2456, 0.3216, 0.489], ["P", "2a", 0, 0.8234, 0.5016], ["S", "2a", 0, 0.1281, 0.6193], ["S", "2a", 0, 0.8175, 0.1601], ["S", "4b", 0.233, 0.668, 0.6119]]}}, "values": {"volume_Å3_per_atom": 16.76, "density_g_per_cm3": 4.33, "formation_energy_eV_per_atom": -0.323, "band_gap_eV": 1.06, "least_direct_gap_eV": 1.08, "magnetic_order": "none"}, "measured": ["Measured at an unlisted temperature: a = 7.282 Å, b = 6.339 Å and c = 6.075 Å (Zeitschrift für Kristallographie 217, 51, 2002; COD 8104123). The relaxed volume is 4.4% smaller. In the measured cell, the relaxed fractional coordinates put every atom within 0.08 Å of its measured place."], "notes_on_the_results": {"notes": ["Relaxed Cu₃PS₄: space group Pmn2_1, 16 atoms in the primitive cell, 16.76 Å³ per atom, 4.33 g/cm³", "Neighbours: Cu1 has 4 S (1 at 2.25, 1 at 2.26 and 2 at 2.30 Å) [CuS₄ tetrahedron]. Cu2 has 4 S at 2.24 to 2.27 Å [CuS₄ tetrahedron, angles 105 to 114°]. P has 4 S (2 at 2.09 and 2 at 2.11 Å). S1 has 1 P at 2.09 Å and 3 Cu (1 at 2.25 and 2 at 2.26 Å). S2 has 1 P at 2.09 Å and 3 Cu (2 at 2.25 and 1 at 2.26 Å). S3 has 1 P at 2.11 Å and 3 Cu (1 at 2.24, 1 at 2.27 and 1 at 2.30 Å). The shortest Cu–Cu distance is 3.48 Å.", "Formation energy: −0.323 eV per atom, from fcc Cu (space group Fm-3m), black P (space group Cmce; measured enthalpies usually start from red P or else from white P, which lies higher) and orthorhombic S₈ (space group Fddd).", "Magnetism: no moments survive from a start with parallel spins.", "Band gap (PBEsol): 1.06 eV, indirect, from the zone-boundary point k = (0, 0.5, 0) to a point near k = (0, 0, 0.4). The least direct gap is 1.08 eV, at Γ. Here k is in the reciprocal axes of the conventional cell."]}, "run_times": {"this_calculation": ["VASP, PBEsol single point, 2 runs (16 atoms): 33 s (3×3×3 k-mesh, spin-polarised, light settings) and 37 s (96 k-points) on 32 vCPUs.", "The learned potential PET-OMat, finite-difference Hessian to precondition DFT's relaxation (16 atoms): 12 s on 4 vCPUs (Intel Xeon).", "VASP, PBEsol relaxation (16 atoms, 3×3×3 k-mesh, 3 steps): 54 s on 32 vCPUs (AMD EPYC).", "VASP, PBEsol single point with band energies (16 atoms, 36 k-points, bands at 95 k-points): 99 s on 32 vCPUs (AMD EPYC).", "Together these used 2.0 vCPU-hours."]}}